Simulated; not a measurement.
{"formula": "Ca2MgPd3As4", "space_group": "P-4m2", "property": "electric field gradients and quadrupole couplings", "method": {"name": "r²SCAN", "program": "dft", "known_error": "In our tests on 74 crystals, 83 quadrupole couplings of various elements lay typically 10% from the measured ones, and within 25% four times in five, though small ones can be far off."}, "notes": ["The gradients are for atoms at rest. Vzz is the tensor's principal value of largest size. A coupling is the size of eQVzz/h, for the isotope's tabulated quadrupole moment Q (Stone, IAEA, INDC(NDS)-0833, 2021). A site's number counts its element's sites in the structure's order."], "caution": "Some of these results are doubtful; see the notes after them.", "structure": {"cell": {"a": 4.232, "c": 10.941}, "sites": [["Ca", "2g", 0, 0.5, 0.2561], ["Mg", "1a", 0, 0, 0], ["Pd", "1b", 0.5, 0.5, 0], ["Pd", "2g", 0, 0.5, 0.6278], ["As", "1c", 0.5, 0.5, 0.5], ["As", "1d", 0, 0, 0.5], ["As", "2g", 0, 0.5, 0.8541]], "relaxed_in": "r²SCAN", "starting_structure": "a calculated one from the Alexandria database"}, "values": {"sites": {"Ca": {"Vzz_1e21_V_per_m2": 1.2, "asymmetry": 0.03, "isotope": "43Ca", "quadrupole_coupling_size_MHz": 1.18, "highest_NQR_line_MHz": 0.253}, "Mg": {"Vzz_1e21_V_per_m2": -0.06, "asymmetry": 0.0, "isotope": "25Mg", "quadrupole_coupling_size_MHz": 0.307, "highest_NQR_line_MHz": 0.092}, "Pd1": {"Vzz_1e21_V_per_m2": null}, "Pd2": {"Vzz_1e21_V_per_m2": null}, "As1": {"Vzz_1e21_V_per_m2": -12.9, "asymmetry": 0.0, "Vzz_axis": "along c", "isotope": "75As", "quadrupole_coupling_size_MHz": 97.1, "highest_NQR_line_MHz": 48.6}, "As2": {"Vzz_1e21_V_per_m2": -15.8, "asymmetry": 0.0, "Vzz_axis": "along c", "isotope": "75As", "quadrupole_coupling_size_MHz": 119, "highest_NQR_line_MHz": 59.3}, "As3": {"Vzz_1e21_V_per_m2": -6.72, "asymmetry": 0.94, "Vzz_axis": "at right angles to c", "isotope": "75As", "quadrupole_coupling_size_MHz": 50.5, "highest_NQR_line_MHz": 28.8}}}, "ground_state": {"method": "r²SCAN", "program": "dft", "energy_above_hull_meV_per_atom": 75, "magnetic_order": "none"}, "notes_on_the_results": {"notes": ["In 10²¹ V/m², Vzz comes out as −0.15 (asymmetry 0.00) at Pd1 and −5.96 (asymmetry 0.13) at Pd2. That isn't given as a value, since it's what is left of large parts that cancel, on which our codes have disagreed.", "By Löwdin's projections, As1's p orbital along the axis of Vzz holds 1.35 electrons, and the two across it 1.09 each on average; As2's p orbital along the axis of Vzz holds 1.37 electrons, and the two across it 1.07 each on average; As3's p orbital along the axis of Vzz holds 1.50 electrons, and the two across it 1.37 each on average. These counts move charge from anions to cations, so they compare only between sites with like neighbours, and to about 0.03 electron. In our tests such counts followed large changes of a gradient, but not always those of about 10%.", "At Ca and Mg, a coarser mesh of k-points may change the gradient by up to a quarter, or by 0.04 × 10²¹ V/m² where it is small.", "Where the asymmetry is near 1, Vzz's sign and axis say little."]}, "run_times": {"this_property": ["r²SCAN single point with electric field gradients (10 atoms, 1,960 k-points): 24 s on 16 vCPUs (AMD EPYC).", "r²SCAN single point with electric field gradients (10 atoms, 968 k-points): 44 s on 4 vCPUs (AMD EPYC).", "r²SCAN single point (10 atoms, 432 k-points): 40 s on 4 vCPUs (AMD EPYC).", "Together these used 12 vCPU-minutes."]}}